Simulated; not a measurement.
{"formula": "RbBa2NpS5", "space_group": "Immm", "property": "magnetic ground state among collinear orders", "method": {"name": "r²SCAN+rVV10", "program": "dft", "known_error": "On compounds of Ce, Yb and the actinides in our tests, it told rightly whether a magnet has a net moment or is an antiferromagnet in 29 of 41, and gave moments to 30 of 43 that have no magnetic order."}, "notes": ["The moments are spins alone, and a site's is that within a sphere whose radius is about 0.4 of its atom's shortest bond.", "A label such as S1 counts that element's sites, in the structure's order.", "The values with spin–orbit coupling rest on a further run, with no atom moved and the spins started along c. All the others leave it out. A small change in an actinide's spin doesn't show that the coupling matters little.", "A partly filled 5f shell has several states in r²SCAN, and a calculation can end in one that is up to 0.1 eV per atom above the lowest, with another gap and another ranking of the magnetic orders.", "The moments on neptunium are the spins alone, without the orbital moment, which opposes the spin and is usually as large or larger. The real moments on neptunium, and their order, may be quite different, or they may vanish.", "r²SCAN puts the filled 5f levels of neptunium too high and the empty ones too low, so the real gap may be much wider than r²SCAN's.", "The ground state's two gaps alone don't show whether spin–orbit coupling has inverted the bands.", "With spin–orbit coupling a gap in r²SCAN+rVV10 is usually too narrow, unless the bands are inverted, so it needn't be nearer the real one than the gap without."], "caution": "Some of these results are doubtful; see the notes after them.", "structure": {"cell": {"a": 5.138, "b": 7.515, "c": 14.756}, "sites": [["Rb", "2a", 0, 0, 0], ["Ba", "4j", 0.5, 0, 0.2892], ["Np", "2c", 0.5, 0.5, 0], ["S", "2d", 0.5, 0, 0.5], ["S", "8l", 0, 0.2331, 0.3698]], "relaxed_in": "r²SCAN+rVV10", "starting_structure": "a calculated one from the Alexandria database"}, "values": {"magnetic_order": "antiferromagnetic", "kind_of_order_is_decided_in_this_method": false, "net_moment_μB_per_formula_unit": 0.0, "site_moments_μB": {"Np": [2.29, -2.29], "S1": [0.04, -0.04], "S2": [0.09, -0.09]}, "with_spin_orbit": {"sizes_of_spin_moments_μB": {"Np": 2.11}}, "without_it_on_the_same_k_points": {"sizes_of_spin_moments_μB": {"Np": 2.29}}, "list_of_orders": [{"order": "the ground state's order (spins opposed in none of the Np–Np pairs at 5.14 Å, all at 7.52 Å and half at 8.67 Å)", "energy_meV_per_magnetic_atom": -132}, {"order": "spins opposed in all of the Np–Np pairs at 5.14 Å, all at 7.52 Å and half at 8.67 Å", "energy_meV_per_magnetic_atom": -128}, {"order": "spins opposed in all of the Np–Np pairs at 5.14 Å, half at 7.52 Å and half at 8.67 Å", "energy_meV_per_magnetic_atom": -127}, {"order": "spins opposed in all of the Np–Np pairs at 5.14 Å, none at 7.52 Å and half at 8.67 Å", "energy_meV_per_magnetic_atom": -127}, {"order": "parallel spins", "energy_meV_per_magnetic_atom": 0}]}, "ground_state": {"method": "r²SCAN+rVV10", "program": "dft", "energy_above_hull_meV_per_atom": 81}, "notes_on_the_results": {"notes": ["By their coarse meshes of k-points, the list's energies can be several meV off.", "The magnetic order is undecided, since the lowest states are too close to rank with confidence. One of them has a net moment of 2.0 μB per formula unit, and the values are for another. Spins are parallel out to 5.14 Å, and opposed in all of the Np–Np pairs at 7.51 Å and in half at 8.67 Å. The spins form alternating (011) layers, 6.7 Å apart. The pairs that S bridges at over 140° are Np–S–Np at 5.14 Å (180°), all parallel.", "This is the lowest state found from eight collinear starts. The list's distances and energies, per Np, are from rougher runs with fewer k-points, on the structure relaxed from parallel spins. With the two compared states relaxed and with the full k-points, this state lies 0.8 meV per Np below parallel spins. The list leaves out further states, from −1.4 up.", "The list's differences are far larger than the final runs', so its states probably have other fillings of the orbitals, and those differences aren't couplings of the spins."]}}